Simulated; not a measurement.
{"formula": "GaSe", "space_group": "R3m", "property": "band gap under pressure", "method": {"name": "r²SCAN+rVV10, from cells of slightly less and more volume with the shape and atoms relaxed, at 0 K", "program": "dft", "known_error": "In our tests of r²SCAN on nine mostly stiff crystals without moments, the gap's dE/d ln V was on average 1.0 eV from the measured one and its dE/dP 7 meV per GPa, though a soft crystal's error per GPa can be many times that."}, "notes": ["Its molecules, chains or layers are only weakly bound to one another, so the modulus, and any slope per GPa, is rough.", "The remaining notes are on the crystal's structure and ground state.", "The gap in r²SCAN+rVV10 is typically 20 to 30% too narrow, by our tests."], "structure": {"cell": {"a": 3.755, "c": 24.095}, "sites": [["Ga", "3a", 0, 0, 0], ["Ga", "3a", 0, 0, 0.1009], ["Se", "3a", 0, 0, 0.2853], ["Se", "3a", 0, 0, 0.4823]], "relaxed_in": "r²SCAN+rVV10", "starting_structure": "a calculated one from the Materials Project"}, "values": {"gap_slope_with_pressure_meV_per_GPa": null, "gap_slope_with_log_volume_eV": null, "least_direct_gap_slope_with_log_volume_eV": 1.63, "hydrostatic_bulk_modulus_GPa": 26.1}, "measured": ["Measured on GaSe (P-6m2): bulk modulus 34 GPa (give or take 2, by compression).", "Measured on GaSe (P-6m2): bulk modulus 35.5 GPa (synchrotron X-ray diffraction in a diamond anvil cell)."], "ground_state": {"method": "r²SCAN+rVV10", "program": "dft", "energy_above_hull_meV_per_atom": 0, "band_gap_eV": 1.43, "magnetic_order": "none"}, "notes_on_the_results": {"notes": ["With 2% less and more volume (steps of 0.02 in ln V), and the shape and atoms relaxed, the pressure changes by +0.59 and −0.46 GPa, which is a bulk modulus of 26.1 GPa. Each 1% of volume changes a by 0.14% and c by 0.73%.", "The r²SCAN+rVV10 gap changes by −55 meV when squeezed and by +32 meV when stretched. Those make no single slope, as the bottom of the conduction bands moves to another k-point when squeezed. The squeezed side alone gives a dE/d ln V of 2.76 eV and the stretched side 1.59, and neither counts as a result.", "The least direct gap changes by −34 meV when squeezed and by +32 meV when stretched, so its dE/d ln V is 1.63 eV and its dE/dP is −62.5 meV per GPa."]}, "run_times": {"this_property": ["r²SCAN+rVV10 relaxation in a fixed cell, 5 runs (4 atoms, 400 k-points): from 13 s (2 steps) to 64 s (4 steps) on 4 vCPUs, summing to 2.8 min.", "r²SCAN+rVV10 single point with band energies, 3 runs (4 atoms, 100 k-points, bands at 46 k-points): 7 to 10 s each on 4 vCPUs, summing to 24 s.", "Together these used 13 vCPU-minutes."]}}